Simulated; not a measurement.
{"formula": "AgAu14Sn", "space_group": "P4/mmm", "property": "plasma frequency and Fermi velocity", "method": {"name": "r²SCAN", "program": "The DFT code and BoltzTraP2 26.3.1", "known_error": "In our tests on 28 metals, its plasma frequencies missed the measured ones by 13% in the median and were mostly too high, most of all in the magnets Fe and FeSn, at 1.7 and 2.6 times the measured."}, "notes": ["BoltzTraP2 interpolated the bands from 8832 irreducible k-points. The sums over the Fermi surface are at 300 K, without spin–orbit coupling. The plasma frequency is Drude's, unscreened. All electrons are taken to have one mean free path λ, which isn't calculated. Correlations that make electrons heavier are left out."], "values": {"plasma_frequency_eV": 6.76, "rms_fermi_velocity_1e5_m_per_s": 10.3, "resistivity_times_mean_free_path_1e-16_ohm_m2": 11.6, "lowest_plasma_frequency_eV": 6.74, "highest_plasma_frequency_eV": 6.77, "resistivity_times_mean_free_path_along_best_axis_1e-16_ohm_m2": 11.3, "resistivity_times_mean_free_path_along_worst_axis_1e-16_ohm_m2": 11.7}, "structure": {"cell": {"a": 5.851, "c": 8.337}, "sites": [["Ag", "1a", 0, 0, 0], ["Au", "1b", 0, 0, 0.5], ["Au", "1d", 0.5, 0.5, 0.5], ["Au", "2e", 0, 0.5, 0.5], ["Au", "2f", 0, 0.5, 0], ["Au", "8r", 0.248, 0.248, 0.2519], ["Sn", "1c", 0.5, 0.5, 0]], "relaxed_in": "r²SCAN", "starting_structure": "a calculated one from the Alexandria database"}, "ground_state": {"method": "r²SCAN", "program": "dft", "energy_above_hull_meV_per_atom": 21, "magnetic_order": "none"}, "notes_on_the_results": {"notes": ["The plasma frequency is 6.77 eV in the ab plane and 6.74 along c, with a root mean square of 6.76. On their own k-mesh, these sums have 0.29 states per eV and atom at the Fermi level.", "The resistivity times λ is 11.7 × 10⁻¹⁶ Ω m² in the ab plane and 11.3 along c, with a harmonic mean of 11.6."]}, "run_times": {"this_property": ["r²SCAN single point with band energies, 35 runs (16 atoms, 150 k-points): from 14 s (bands at 39 k-points) to 2.0 min (bands at 408 k-points) on 16 vCPUs, summing to 31 min.", "BoltzTraP2, band interpolation and Boltzmann transport, 5 runs (16 atoms, 7 bands): from 7 s (39 irreducible k-points) to 21 s (1,224 irreducible k-points) on 4 vCPUs (AMD EPYC), summing to 58 s.", "BoltzTraP2, band interpolation and Boltzmann transport, 2 runs (16 atoms, 7 bands): 69 s (3,300 irreducible k-points) and 6.4 min (8,832 irreducible k-points) on 32 vCPUs (Intel Xeon).", "Together these used 12 vCPU-hours."]}}